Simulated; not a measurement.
{"formula": "Tm2CuB4O10", "space_group": "P2_1/c", "property": "effective masses", "method": {"name": "r²SCAN without spin–orbit coupling or phonons, as the bare bands' conductivity masses, averaged over each edge's carriers at 300 K", "program": "Our DFT code and BoltzTraP2 26.3.1", "known_error": "We have no test on magnets or on bands as narrow as its electrons' and holes', whose masses depend strongly on the functional, and whose real carriers often hop as small polarons."}, "notes": ["A carrier's mass is the harmonic mean over directions.", "The distance to the next band is the least at one k-point, among the states within 0.1 eV of the edge.", "A density-of-states mass is that of one band with both spins which would hold as many carriers.", "Real 4f levels, which are left out, can lie within the gap, and then take the place of a band edge.", "The moments are held in their order, which a real crystal may have lost at 300 K. Another order, even of nearly the same energy, can halve or double a heavy mass.", "Values are capped at 50 mₑ. A heavier mass is only rough, and the interpolation's noise can make it far too light.", "Coordinates of k are in the reciprocal axes of the conventional cell.", "The remaining notes are on the crystal's structure and ground state.", "Tm is calculated as trivalent, with its 4f electrons held in the core, so their moment and levels are left out. Its PAW file is pslibrary's, regenerated with an added f projector that was set by agreement with VASP.", "Tm's empty 4f level may really lie below the conduction band, and narrow the gap.", "r²SCAN can choose the wrong magnetic order, or give one to a crystal that really has none."], "caution": "Some of these results are doubtful; see the notes after them.", "structure": {"cell": {"a": 4.524, "b": 7.174, "c": 9.255, "beta": 90.26}, "sites": [["Tm", "4e", 0.0021, 0.1031, 0.6652], ["Cu", "2a", 0, 0, 0], ["B", "4e", 0.463, 0.7306, 0.0799], ["B", "4e", 0.4695, 0.0977, 0.163], ["O", "4e", 0.214, 0.5899, 0.3338], ["O", "4e", 0.2306, 0.6089, 0.0406], ["O", "4e", 0.3215, 0.5894, 0.6384], ["O", "4e", 0.3373, 0.1641, 0.3014], ["O", "4e", 0.3539, 0.222, 0.048]], "relaxed_in": "r²SCAN", "starting_structure": "a measured one from the Crystallography Open Database"}, "values": {"electron_mass_mₑ": 16, "electron_masses_by_direction_mₑ": {"at 12° from [101]": 10, "along b": 22, "at 26° from [10−1]": 26}, "electron_density_of_states_mass_mₑ": 10, "effective_density_of_conduction_states_at_300_K_per_cm3": 7.9e+20, "conduction_bottom_at": "zone-boundary point k = (0.5, 0, 0)", "distance_to_the_next_conduction_band_of_its_spin_eV": 0.0, "distance_to_the_conduction_bottom_of_the_other_spin_eV": 3.65, "hole_mass_mₑ": 38, "hole_masses_by_direction_mₑ": {"at 5° from a": 27, "along b": 35, "at 5° from the normal to the ab plane": "over 50"}, "hole_density_of_states_mass_mₑ": 14, "effective_density_of_valence_states_at_300_K_per_cm3": 1.2e+21, "valence_top_at": "Γ", "distance_to_the_next_valence_band_of_its_spin_eV": 0.0, "distance_to_the_valence_top_of_the_other_spin_eV": 0.35}, "ground_state": {"method": "r²SCAN", "program": "our DFT code", "energy_above_hull_meV_per_atom": 1, "magnetic_order_without_4f_moments": "ferromagnetic", "kind_of_order_is_decided_in_this_method": false}, "notes_on_the_results": {"notes": ["Holes, whose edge lies at Γ: 26.8 mₑ at 5° from a, 34.7 along b and 83 at 5° from the normal to the ab plane, with a harmonic mean of 38.4. Their density-of-states mass, that of one band with both spins which would hold as many carriers as all their valleys do, is 13.5 mₑ. At the edge's own wavevector, the next band of its spin lies 0.07 eV lower. Among the states within 0.1 eV of the edge, that vertical distance falls to zero. The other spin's edge lies about 0.35 eV lower.", "The gap of these bands, 1.37 eV, is well under HSE06's, 3.86, but HSE06 can overstate the gaps of such compounds, so either may be the nearer.", "The remaining notes are on the crystal's structure and ground state.", "The magnetic order is undecided, since the lowest states are too close to rank with confidence.", "The gap depends on the order: in r²SCAN and on the same k-points, another state, with opposed spins and no net moment, has a gap that is 0.06 eV wider.", "Without a U, the gap in r²SCAN of a compound with moments on an open d shell can be several times too narrow."]}, "run_times": {"this_property": ["Our DFT code, r²SCAN single point with band energies, 5 runs (34 atoms, 120 k-points, spin-polarised): from 28 s (bands at 12 k-points) to 74 s (bands at 320 k-points) on 16 vCPUs (AMD EPYC), summing to 4.4 min.", "BoltzTraP2, band interpolation and Boltzmann transport (34 atoms, 6 bands, 254 irreducible k-points): 5 s on 4 vCPUs (Intel Xeon).", "Together these used 70 vCPU-minutes."]}}